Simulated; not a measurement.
{"film": "amorphous In–Ga–Zn oxide (In:Ga:Zn = 3:1:2)", "defect": "an oxygen vacancy", "method": "Plane-wave PAW DFT in VASP 6.6.1, with the potentials In_d, Ga_d_GW, Zn, O and H, at 450 eV, in a periodic amorphous cell of about 72 metal atoms, made self-consistent at the one k-point (¼, ¼, ¼). Each run begins with a rough one in PBEsol, which in a charged cell gives a BRMIX warning, as it starts from neutral atoms. Every run is a single point at a structure that r²SCAN relaxed in our DFT code, in a cell that a learned potential had quenched. A defect's structure is a minimum from a search about one site. It needn't be the lowest there, nor its charge the stable one. The cell has one defect for about 100 O, and a uniform background cancels any charge. Its O are matched to the perfect film's by the least movement, which also names any vacant site, and a distance from the defect is from the nearest of that site and its H. The O K edge is the absorption of X-rays by one O's 1s electron, in the dipole approximation, as the mean of three polarisations. The cell is made self-consistent, without spin, with a whole 1s electron or half of one taken from that O and from the cell, in the meta-GGA r²SCAN or LAK. With that density held, the empty levels are found at four special k-points. A line's energy is its level, plus the cost in total energy of the whole hole in the same functional, plus one constant for each method, which puts crystalline ZnO's highest peak at 537.6 eV, the median of seven published spectra, which span 1.1 eV. Lines are Gaussians, 1 eV wide at half height, and there are no vibrations or excitations of a second electron. Everything is for 528 to 548 eV. The edge is where the cross-section first reaches 0.25 Mb, the mean energy is weighted by it, and a peak is a maximum that stands out by 3% of the highest. An initial-state shift is the depth of r²SCAN's 1s level with no hole, less the mean in the perfect cell. For that, the levels of the half of the atoms that lie furthest from the defect are aligned with the perfect cell's. The O is the hydroxyl's, or at a vacancy the one within 4 Å whose level the vacancy changes most, up or down. It's compared with the O at the same site of the perfect film. A film's spectrum would be the mean over all its O. The initial-state shifts aren't corrected for the charged defect's periodic images or background. In, Ga and Zn count as bonded to O within 2.65, 2.35 and 2.5 Å, and to H within 2.45, 2.2 and 2.25, and H to O within 1.3.", "film's_making": "The film is modelled by 7 cubic, periodic and stoichiometric cells of 168 atoms, with no surface and no hydrogen of their own. A learned potential cooled each from a melt, at 10 K/ps from 1,900 to 700 K, at no pressure. 1 more of this film's cells was dropped for beginning to crystallise. r²SCAN relaxed the cells to zero pressure, though a cube keeps a shear stress of about 1 GPa, and aged them: it put a vacancy (neutral, and +2) or a proton at each O, or a hydride beside each metal atom, relaxed, undid that and relaxed again, and kept any form that was over 0.04 eV lower with no O–O or metal–metal bond. A wider search can still find lower ones. A sputtered or ALD film isn't made so, and its structure may differ.", "known_errors": "At three sites in r²SCAN with a whole hole, a 3×3×3 mesh in place of the four k-points changed the cross-section by 1% on average, and moved the edge and peaks by at most 0.1 eV, though a faint peak can come or go. No larger cell was tried, and no second code has repeated a spectrum.", "lab_check": "Six measured peaks of crystalline β-Ga₂O₃, In₂O₃ and Mg(OH)₂ were compared with our nearest ones. On the scale that we had fixed beforehand, from the highest peaks of ZnO and MgO, r²SCAN's with a whole hole were 1.0 eV off on average, or 30% of the peaks' spacing, which misses our bar of 15%. That matched different peaks of MgO, so after seeing the spectra we set the scale here on ZnO alone. On it the miss is 0.5 eV (15%) with a whole hole in either functional, which is no fresh test. Half a hole does as well on the oxides, but gives no separate first peak in the hydroxide. The heights weren't checked, and we found no measured spectrum of a film like these or of a defect.", "series": "O K edges: oxygen vacancies in amorphous In–Ga–Zn oxide (In:Ga:Zn = 3:1:2)", "cell": {"name": "cell 6, site 99", "atoms_with_no_defect": "In36 Ga12 Zn24 O96", "side_Å": 12.86, "film's_density_g/cm³": 6.19}, "charge": "+2", "metals_about_the_vacant_site_in_the_perfect_film": "In2Zn", "atoms_within_4_Å_of_the_defect_or_described_below,_by_their_numbers_in_this_cell,_xyz_in_Å": "the vacant site: 0.00 0.00 0.00; Zn 49: 0.12 -2.06 -0.76; O 128: 1.38 -0.84 -1.79; O 166: -1.07 1.44 -1.63; O 162: -0.20 -2.18 1.23; In 13: 1.24 1.34 1.80; In 7: -2.46 -0.05 -0.95; O 121: -2.72 -0.31 1.04; Zn 51: 2.86 -0.49 -0.53; O 116: -1.72 -2.08 -1.42; In 28: 0.67 0.96 -2.82; O 112: -0.60 1.27 2.72; O 125: 2.80 1.17 0.39; Ga 36: -1.89 -1.70 1.85; Zn 70: -0.40 3.17 -0.75; O 127: 1.01 3.16 0.65; O 150: 1.53 -0.53 3.12; O 117: 2.79 -2.25 0.48; In 2: 1.70 -2.41 2.27; O 105: 1.09 2.97 -2.30; Zn 53: 2.58 2.85 -0.77; O 115: -2.01 3.40 0.55", "O": "atom 128", "is": "the most changed O within 4 Å", "neighbours_(and_how_many_O_each_metal_has)": "Zn at 1.98 Å (4 O), Zn at 2.04 Å (4 O), In at 2.18 Å (5 O), In at 2.26 Å (5 O)", "from_the_defect_Å": 2.41, "in_the_perfect_film": "Zn at 1.95 Å (4 O), In at 2.10 Å (5 O), In at 2.17 Å (5 O), Zn at 2.21 Å (5 O)", "moved_from_there_Å": 0.28, "initial-state_shift_in_r²SCAN_eV": 0.93, "of_which_the_change_from_the_perfect_film_eV": 0.54, "absorption_in_the_perfect_film": {"cross-section_in_Mb_at_every_0.5_eV_from_528_eV": {"r²SCAN, whole hole": "0.00 0.00 0.00 0.00 0.00 0.02 0.07 0.17 0.38 0.68 0.86 0.94 1.00 1.03 1.10 1.04 0.79 0.59 0.51 0.49 0.52 0.54 0.51 0.49 0.46 0.43 0.40 0.42 0.43 0.42 0.37 0.32 0.31 0.32 0.33 0.36 0.43 0.46 0.43 0.41 0.43", "r²SCAN, half a hole": "0.00 0.00 0.00 0.00 0.01 0.05 0.12 0.23 0.42 0.64 0.82 0.97 1.02 1.08 1.25 1.27 1.01 0.79 0.69 0.68 0.71 0.67 0.63 0.60 0.56 0.52 0.53 0.54 0.55 0.48 0.40 0.36 0.36 0.36 0.38 0.45 0.50 0.47 0.45 0.46 0.47", "LAK, whole hole": "0.00 0.00 0.00 0.00 0.00 0.03 0.08 0.19 0.39 0.67 0.84 0.96 1.02 1.03 1.07 0.99 0.74 0.56 0.49 0.46 0.48 0.50 0.48 0.47 0.44 0.41 0.39 0.40 0.42 0.41 0.37 0.32 0.30 0.31 0.32 0.35 0.43 0.45 0.41 0.40 0.42"}, "peaks_in_eV_(and_Mb)": {"r²SCAN, whole hole": "535.1 (1.10), 538.4 (0.54), 546.4 (0.47)", "r²SCAN, half a hole": "535.3 (1.30), 546.0 (0.50)", "LAK, whole hole": "535.0 (1.07), 538.4 (0.50), 546.4 (0.45)"}, "edge_eV": {"r²SCAN, whole hole": 531.73, "r²SCAN, half a hole": 531.56, "LAK, whole hole": 531.69}, "mean_energy_eV": {"r²SCAN, whole hole": 538.37, "r²SCAN, half a hole": 538.43, "LAK, whole hole": 538.33}}, "absorption_with_the_defect": {"cross-section_in_Mb_at_every_0.5_eV_from_528_eV": {"r²SCAN, whole hole": "0.00 0.00 0.00 0.00 0.00 0.00 0.02 0.09 0.29 0.64 0.95 1.04 1.07 1.14 1.16 1.05 0.87 0.68 0.58 0.58 0.59 0.54 0.49 0.44 0.43 0.40 0.36 0.35 0.36 0.36 0.36 0.34 0.31 0.28 0.27 0.29 0.35 0.43 0.46 0.43 0.42", "r²SCAN, half a hole": "0.00 0.00 0.00 0.00 0.00 0.02 0.06 0.17 0.37 0.62 0.82 0.97 1.08 1.17 1.32 1.34 1.11 0.88 0.80 0.83 0.79 0.72 0.63 0.58 0.55 0.50 0.46 0.46 0.45 0.44 0.41 0.38 0.33 0.30 0.31 0.36 0.44 0.49 0.48 0.46 0.45", "LAK, whole hole": "0.00 0.00 0.00 0.00 0.00 0.00 0.02 0.10 0.34 0.68 0.94 1.02 1.09 1.16 1.13 0.99 0.81 0.66 0.57 0.55 0.55 0.50 0.46 0.43 0.41 0.39 0.34 0.33 0.35 0.35 0.35 0.33 0.31 0.28 0.26 0.28 0.34 0.42 0.45 0.42 0.41"}, "peaks_in_eV_(and_Mb)": {"r²SCAN, whole hole": "534.8 (1.17), 546.9 (0.46)", "r²SCAN, half a hole": "535.3 (1.37)", "LAK, whole hole": "534.7 (1.17), 546.9 (0.45)"}, "edge_eV": {"r²SCAN, whole hole": 531.93, "r²SCAN, half a hole": 531.72, "LAK, whole hole": 531.85}, "mean_energy_eV": {"r²SCAN, whole hole": 538.2, "r²SCAN, half a hole": 538.31, "LAK, whole hole": 538.14}}, "change_from_the_perfect_film_eV": {"edge": {"r²SCAN, whole hole": 0.2, "r²SCAN, half a hole": 0.16, "LAK, whole hole": 0.16}, "mean energy": {"r²SCAN, whole hole": -0.17, "r²SCAN, half a hole": -0.12, "LAK, whole hole": -0.19}}, "run_times": ["r²SCAN ground state, with core levels and field gradients, in VASP, 2 runs (167 to 168 atoms): 914 to 983 s each on 16 vCPUs (AMD EPYC, Intel Xeon).", "r²SCAN single point with a core hole, and its absorption at that density, in VASP, 2 runs (167 to 168 atoms): 1,302 to 2,443 s each on 16 vCPUs (AMD EPYC).", "r²SCAN single point with half a core hole, and its absorption at that density, in VASP, 2 runs (167 to 168 atoms): 1,571 to 2,240 s each on 16 vCPUs (AMD EPYC, Intel Xeon).", "LAK single point with a core hole, and its absorption at that density, in VASP, 2 runs (167 to 168 atoms): 1,852 to 1,929 s each on 16 vCPUs (AMD EPYC).", "LAK ground state, with core levels and field gradients, in VASP, 2 runs (167 to 168 atoms): 551 to 792 s each on 16 vCPUs (AMD EPYC)."]}